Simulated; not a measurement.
{"formula": "Ag3AuSeS", "space_group": "I2_13", "property": "point defect", "of": {"defect": "Er on Ag's site", "site": ["Ag", "12b", 0.8633, 0, 0.25]}, "method": {"name": "HSE06 supercell at one k-point, with the atoms held where r²SCAN left them after a search in PBEsol, and corrected for its size, with the 4f electrons of Er held in the core, as many as Er³⁺ has", "program": "VASP 6.6.1, with our DFT code for the band gap and the permittivities, and pydefect 0.10.1 for the correction", "known_error": "This sort of defect wasn't checked systematically, but donors' levels deeper than 0.1 eV were 0.3 eV from measured ones on average, and anion vacancies' 0.5 eV; any level at which the 4f shell of Er gains or loses an electron is missing, and so is any charge that needs one."}, "notes": ["Only the nearest neighbours are listed, so longer bonds may be left out.", "A shallow level's depth isn't the hybrid's own, since the model takes its mass and permittivity from the study in r²SCAN.", "The remaining notes are on the crystal's structure and ground state.", "r²SCAN puts Cu's and Ag's filled d levels too high, so such a compound's gap is typically 0.6 to 1.1 eV too narrow, and can close."], "caution": "Some of these results are doubtful; see the notes after them.", "structure": {"cell": {"a": 9.905}, "sites": [["Ag", "12b", 0.3694, 0, 0.25], ["Ag", "12b", 0.8633, 0, 0.25], ["Au", "8a", 0.1245, 0.1245, 0.1245], ["Se", "8a", 0.4808, 0.4808, 0.4808], ["S", "8a", 0.2622, 0.2622, 0.2622]], "relaxed_in": "r²SCAN", "starting_structure": "a calculated one from the Materials Project"}, "values": {"host_band_gap_eV": 1.0, "stable_charges": [2, 1, 0], "further_charges_may_be_stable": true, "transition_levels": [{"charges": "+2/+1", "above_valence_band_eV": 0.98, "below_conduction_band_eV": 0.03, "kind": "shallow donor"}, {"charges": "+1/0", "above_valence_band_eV": 1.0, "below_conduction_band_eV": 0.0, "kind": "shallow donor"}]}, "ground_state": {"method": "r²SCAN", "program": "our DFT code", "energy_above_hull_meV_per_atom": 5, "magnetic_order": "none"}, "notes_on_the_results": {"notes": ["Charges from +2 to 0 were calculated, in a supercell of 48 atoms whose images lie 9.9 Å apart. There, at one mean-value k-point, away from Γ, VASP relaxed eleven defect structures with PBEsol, and then, with r²SCAN, the best at each charge that the defect held. A relaxation stops, often at its first step in the second functional, once it is predicted to gain under 4 meV more in the first or 8 meV in the second, and that gain is counted. One that runs out of steps may have up to 50 meV left. The size correction (after Kumagai and Oba) uses a static permittivity of 21, from our DFT code's perturbation theory with r²SCAN. That functional gives this crystal a direct gap of only 0.49 eV, so the permittivity is a rough one, from a coarse k-mesh that avoids the points of high symmetry. Of two sites it is on the one that is lowest at a charge of +2, by 0.01 eV in PBEsol. Its other charges were started only there, and on another site its levels may differ.", "VASP then ran HSE06 on two of the defect's structures and on the perfect cell, with the atoms held. Those are the states that were stable in r²SCAN or might become so, and the hybrid hasn't tested any other charge. The valence-band top is the perfect cell's highest level, moved by r²SCAN's step from its k-point to the true top, and the gap of 1.0 eV is HSE06's by our DFT code. These values leave out spin–orbit coupling, which widens the ground state's gap by 0.02 eV.", "As the Fermi level rises through the gap, the defect's charge goes from +2 to +1, then 0. (+2/+1) is shallow: no deeper state of its electron was found, and a hydrogen-like model with a calculated band mass of 0.22 free-electron masses binds it by roughly 0.028 eV. (+1/0) is shallow: no deeper state of its electron was found, and a hydrogen-like model with a calculated band mass of 0.22 free-electron masses binds it by under 0.01 eV. No negative state was found to be stable in the gap.", "Counting from the valence-band top, the study from r²SCAN's energies, in the same gap, has (+2/+1) shallow, about 0.028 eV from the conduction-band bottom by a hydrogen-like model; (+1/0) shallow, under 0.01 eV from the conduction-band bottom by a hydrogen-like model.", "At a charge of +2, it has 2 S at 2.64 Å, 2 Se at 2.81 Å, 2 Au at 3.13 Å and 2 Ag at 3.19 Å, where Ag had 2 S at 2.67 Å, 2 Se at 2.92 Å, 4 Ag at 3.01 to 3.06 Å and 2 Au at 3.12 Å (of which 2 Ag are now 3.27 Å away).", "In HSE06 some of the charge is in a band at a charge of +1, so that state is left out.", "The 4f electrons of Er are held in the core, so any band edge, level or trapping that they would bring is left out. No run was made at a negative charge, since the search stops where PBEsol shows no level of the defect's own for more electrons, so such a state isn't ruled out.", "These further numbers aren't settled. A state at a charge of +1 isn't counted, since some of the charge is in a band. If it is counted, then by HSE06's own states, at +2 and +1, (+2/+1) lies 0.38 eV inside the conduction band. The energy of so spread an electron depends on the cell. At its one k-point, the perfect crystal's lowest empty level lies 0.72 eV above the conduction-band bottom, and the electron gains up to 0.13 eV by exchange with itself."]}, "run_times": {"this_property": ["Our DFT code, HSE06 single point with band energies (24 atoms, 32 k-points, bands at 1 k-point): 2.5 min on 32 vCPUs (Intel Xeon).", "Our DFT code, r²SCAN single point with band energies (24 atoms, 32 k-points, bands at 4 k-points): 40 s on 4 vCPUs (Intel Xeon).", "Our DFT code, r²SCAN DFPT permittivity and Born charges with their ground state (24 atoms, 3×3×3 k-mesh): 20 min on 16 vCPUs (Intel Xeon).", "Our DFT code, r²SCAN DFPT Γ-point phonons with their ground state (24 atoms, 3×3×3 k-mesh): 68 min on 16 vCPUs (AMD EPYC).", "pydefect, finite-size charge corrections, 9 runs: 2 s each on 4 vCPUs, summing to 18 s.", "Its runs, timed or not, include those on the perfect crystal, and the semilocal search for the defect's structures."]}}